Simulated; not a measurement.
{"formula": "PrAs", "space_group": "Fm-3m", "property": "relaxed structure and ground state", "method": {"name": "r²SCAN+rVV10", "program": "our DFT code", "in_general": "The crystal is relaxed with density functional theory in our DFT code, a plane-wave PAW code, using r²SCAN+rVV10, with spin. That is r²SCAN, a meta-GGA functional, with the nonlocal rVV10 term for dispersion forces. DFT starts from a learned potential's guess (PET-MAD or PET-OMat) where that lies near the starting structure, and from the starting structure too where the guess goes far. A few collinear magnetic orders are tried wherever a moment survives, and the relaxation keeps the starting symmetry unless such an order lowers it. All this is at 0 K, for perfectly ordered crystals, without zero-point energy, spin–orbit coupling or a Hubbard U.", "caveats": ["Holding 4f in the core leaves false steps in formation energy. Beyond La's own error against measurement, our sesquioxides in plain r²SCAN are bound too weakly by 0.4 eV for each Pr, 0.25 for Nd and 0.1 for Sm, and too strongly by up to 0.1 for Tb to Er and 0.2 for Tm.", "The steps are smaller in alloys. The energy above competing phases mostly cancels these steps. A frozen 4f shell overstates the lanthanides' contraction. In our r²SCAN tests against measured cells, insulators' volumes were typically 2% too large with Pr or Nd and 1 to 2% too small with Dy to Tm, against 0.5% too large with Y, La or Lu.", "Our PAW files hold the 4f electrons of Pr in the core, as those of a trivalent ion, so its 4f moments and levels are left out unless a method treats that shell by name."]}, "notes": ["Pr is calculated as trivalent, with its 4f electrons held in the core, so their moment and levels are left out. Its PAW file is pslibrary's, regenerated by Quantum ESPRESSO 7.5's atomic code with an added f projector that was set by agreement with VASP.", "Holding 4f in the core leaves false steps in formation energy. Beyond La's own error against measurement, our sesquioxides in plain r²SCAN are bound too weakly by 0.4 eV for each Pr, 0.25 for Nd and 0.1 for Sm, and too strongly by up to 0.1 for Tb to Er and 0.2 for Tm. Gd's and Lu's, with 4f in the valence, are 0.15 and 0.2 too weak on that scale. The steps are smaller in alloys. The energy above competing phases mostly cancels these steps. A frozen 4f shell overstates the lanthanides' contraction. In our r²SCAN tests against measured cells, insulators' volumes were typically 2% too large with Pr or Nd and 1 to 2% too small with Dy to Tm, against 0.5% too large with Y, La or Lu."], "structure": {"cell": {"a": 6.068}, "sites": [["Pr", "4a", 0, 0, 0], ["As", "4b", 0.5, 0.5, 0.5]], "relaxed_in": "r²SCAN+rVV10", "starting_structure": "a measured one from the Crystallography Open Database", "before_relaxation": {"space_group": "Fm-3m", "cell": {"a": 5.997}, "sites": [["Pr", "4a", 0, 0, 0], ["As", "4b", 0.5, 0.5, 0.5]]}}, "values": {"volume_Å3_per_atom": 27.93, "density_g_per_cm3": 6.42, "formation_energy_eV_per_atom": -1.776, "band_gap_eV": 0.0, "magnetic_order_without_4f_moments": "none"}, "measured": ["Measured at an unlisted temperature: a = 5.997 Å (Wyckoff, Crystal Structures, volume 1, 1963; COD 9008698). The relaxed volume is 3.6% larger."], "notes_on_the_results": {"notes": ["Relaxed PrAs: space group Fm-3m, 2 atoms in the primitive cell, 27.93 Å³ per atom, 6.42 g/cm³", "Neighbours: Pr has 6 As at 3.03 Å [PrAs₆ octahedron]. As has 6 Pr at 3.03 Å.", "Formation energy: −1.776 eV per atom, from double hcp Pr (space group P6_3/mmc) and grey As (space group R-3m).", "Magnetism: no moments. No lower state came from starting with parallel spins. Pr's 4f moment is left out, since its 4f electrons are held in the core.", "Band gap (r²SCAN+rVV10): none, as the valence and conduction bands overlap, by at least 0.66 eV. The density of states at the Fermi level, averaged over about 0.1 eV, is 0.09 per eV per atom."]}, "run_times": {"this_calculation": ["Our DFT code, r²SCAN+rVV10 single point, 4 runs (2 atoms): from 2 s (1,024 k-points, light settings) to 16 s (1,024 k-points, spin-polarised, light settings) on 4 vCPUs, summing to 28 s.", "Our DFT code, r²SCAN+rVV10 relaxation, 2 runs (2 atoms): 7 s (12×12×12 k-mesh, 4 steps) and 7 s (16×16×16 k-mesh, 2 steps) on 4 vCPUs (AMD EPYC).", "Our DFT code, r²SCAN+rVV10 single point with band energies, 3 runs (2 atoms, 9×9×9 k-mesh): from 4 s (bands at 132 k-points) to 12 s (bands at 413 k-points) on 4 vCPUs, summing to 23 s.", "Together these used 4.3 vCPU-minutes."]}}